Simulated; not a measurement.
{"formula": "Bi2Ti2O7", "space_group": "Fd-3m", "property": "spin–orbit splittings at the band edges", "method": {"name": "r²SCAN with spin–orbit coupling", "program": "dft", "known_error": "In our tests on 11 semiconductors with no atom heavier than tellurium, r²SCAN's split-off energies were typically 5% under the measured ones (in Carrier and Wei, arXiv:cond-mat/0403409), while its gaps are usually too narrow, and its spin splittings have had only one test against measurement (Sakano et al., arXiv:1205.3005)."}, "notes": ["The bands, and so the gap, were made self-consistent with spin–orbit coupling, with no atom moved.", "The crystal has an inversion, which with time reversal keeps every level twofold, so no band's spins are split.", "The remaining notes are on the crystal's structure and ground state.", "With spin–orbit coupling a gap in r²SCAN is usually too narrow, so it needn't be nearer the real one than the gap without."], "structure": {"origin_choice": 2, "cell": {"a": 10.322}, "sites": [["Bi", "16c", 0, 0, 0], ["Ti", "16d", 0.5, 0.5, 0.5], ["O", "8a", 0.125, 0.125, 0.125], ["O", "48f", 0.4264, 0.125, 0.125]], "relaxed_in": "r²SCAN", "starting_structure": "a calculated one from the Materials Project"}, "values": {"r²SCAN_gap_without_the_coupling_eV": 3.06, "r²SCAN_gap_with_the_coupling_eV": 2.63, "valence_top_at": "L", "conduction_bottom_at": "L", "valence_spin_splitting_meV": 0, "valence_spin_splitting_coefficient_α_eV_Å": 0, "conduction_spin_splitting_meV": 0, "conduction_spin_splitting_coefficient_α_eV_Å": 0}, "measured": ["Measured: band gap 3.0 eV."], "ground_state": {"method": "r²SCAN", "program": "dft", "energy_above_hull_meV_per_atom": 56, "magnetic_order": "none"}, "notes_on_the_results": {"notes": ["Without the coupling, neither edge is a threefold level that lies clear of the other bands, so no split-off energy is given.", "The remaining notes are on the crystal's structure and ground state.", "Another structure of this formula, one from the Materials Project in space group Pna2_1, lies 38 meV per atom below the crystal.", "Without spin–orbit coupling, a wide gap in r²SCAN of an oxide of Bi is typically within about 10% of the measured edge of absorption."]}, "run_times": {"this_property": ["r²SCAN+SOC single point with band energies (22 atoms, 4×4×4 k-mesh, with a search for the band edges over many further k-points): 15 s on 16 vCPUs (AMD EPYC)."]}}